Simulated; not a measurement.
{"formula": "YNi2Sn2", "space_group": "I4/mmm", "property": "Mössbauer parameters", "of": {"nucleus": "119Sn"}, "method": {"name": "r²SCAN", "program": "dft", "known_error": "In our tests its isomer shifts missed 27 measured ones by 0.12 mm/s on average, and its splittings were typically a quarter off, and too large for tin(II)."}, "notes": ["The parameters are for atoms at rest. Velocities are for the γ ray of 23.87 keV. The splitting has the sign of eQVzz, for the excited level's tabulated quadrupole moment Q of −132 mb (Stone, IAEA, INDC(NDS)-0833, 2021).", "The isomer shift is against CaSnO₃ or SnO₂, from the density at the nucleus by a straight line that is fitted to the measured shifts of 27 sites. How well it ranks similar crystals hasn't been tested.", "Spin–orbit coupling is left out, which can move the gradients at and beside Sn. In our tests it moved some heavy elements' by next to nothing, and Bi's in Bi₂Se₃ by over half."], "values": {"sites": {"Sn": {"isomer_shift_mm_per_s": 1.68, "quadrupole_splitting_mm_per_s": -1.0, "Vzz_1e21_V_per_m2": 12.1, "asymmetry": 0, "Vzz_axis": "along c"}}}, "structure": {"cell": {"a": 4.339, "c": 10.383}, "sites": [["Y", "2a", 0, 0, 0], ["Ni", "4d", 0, 0.5, 0.25], ["Sn", "4e", 0, 0, 0.3648]], "relaxed_in": "r²SCAN", "starting_structure": "a calculated one from the Open Quantum Materials Database"}, "ground_state": {"method": "r²SCAN", "program": "dft", "energy_above_hull_meV_per_atom": 77, "magnetic_order": "none"}, "notes_on_the_results": {"notes": ["By Löwdin's projections, Sn's valence shell holds 1.39 s and 3.16 p electrons, of which the p orbital along the axis of Vzz holds 0.93 electrons, and the two across it 1.11 each on average. These counts move charge from anions to cations, so they compare only between sites with like neighbours, and to about 0.03 electron. In our tests an imbalance of under 0.2 electron followed the gradient poorly. In a few test crystals an s electron was worth about +3.6 mm/s of shift, and a p electron −0.4.", "The remaining notes are on the crystal's structure and ground state.", "Another structure of this formula, one built by analogy in space group P4/nmm, lies 63 meV per atom below the crystal."]}, "run_times": {"this_property": ["r²SCAN single point with electric field gradients, 2 runs (5 atoms): 23 s (1,944 k-points) and 43 s (4,000 k-points) on 4 vCPUs (Intel Xeon).", "r²SCAN single point (5 atoms, 864 k-points): 26 s on 4 vCPUs (Intel Xeon).", "Together these used 6.1 vCPU-minutes."]}}